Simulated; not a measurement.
{"formula": "Sr2ZnSn2OS6", "space_group": "P-42_1m", "property": "cell", "units": {"volume": "Å³ per atom", "a": "Å", "c": "Å"}, "notes": ["A calculated cell leaves out zero-point and thermal expansion, unless its method names them.", "The starting structure is a measured one from the Crystallography Open Database, with 24 atoms in the primitive cell.", "A method without structure_from relaxed the crystal itself. Its time sums all of its runs on this crystal, with any search of magnetic orders. A method with structure_from starts from that ground state, whose runs its time leaves out, and so does one with relaxed_again_from, which then relaxes the crystal by its own method. Runs on elements and free atoms, which many crystals share, are mostly left out too. Machines differ, so like runs' times can differ severalfold. K-points are counted before symmetry."], "calculated": {"the local density approximation": [{"method": "LDA", "program": "our DFT code", "values": {"volume": 23.32, "a": 9.514, "c": 6.183}, "vCPU_hours": 0.23, "longest_run": "Our DFT code, LDA relaxation (24 atoms, 16 k-points, 7 steps): 32 s on 4 vCPUs (AMD EPYC)"}], "GGAs": [{"method": "AM05", "program": "VASP 6.6.1", "values": {"volume": 24.66, "a": 9.675, "c": 6.323}}, {"method": "BLYP", "program": "our DFT code", "values": {"volume": 26.99, "a": 9.946, "c": 6.549}, "vCPU_hours": 0.24, "longest_run": "Our DFT code, BLYP single point (24 atoms, 72 k-points): 29 s on 4 vCPUs (AMD EPYC)"}, {"method": "PBE", "program": "VASP 6.6.1", "values": {"volume": 25.6, "a": 9.786, "c": 6.415}}, {"method": "PBE", "program": "our DFT code", "values": {"volume": 25.54, "a": 9.779, "c": 6.411}, "vCPU_hours": 0.18, "longest_run": "Our DFT code, PBE single point (24 atoms, 72 k-points): 27 s on 4 vCPUs (AMD EPYC)"}, {"method": "PBEsol", "program": "our DFT code", "values": {"volume": 24.21, "a": 9.624, "c": 6.274}, "vCPU_hours": 0.17, "longest_run": "Our DFT code, PBEsol single point (24 atoms, 72 k-points): 28 s on 4 vCPUs (AMD EPYC)"}, {"method": "PBEsol", "program": "VASP 6.6.1", "values": {"volume": 24.24, "a": 9.626, "c": 6.277}}, {"method": "revPBE", "program": "our DFT code", "values": {"volume": 26.47, "a": 9.884, "c": 6.503}, "vCPU_hours": 0.21, "longest_run": "Our DFT code, revPBE relaxation (24 atoms, 16 k-points, 7 steps): 36 s on 4 vCPUs (AMD EPYC)"}, {"method": "RPBE", "program": "our DFT code", "values": {"volume": 26.8, "a": 9.922, "c": 6.534}, "vCPU_hours": 0.21, "longest_run": "Our DFT code, RPBE relaxation (24 atoms, 16 k-points, 8 steps): 41 s on 4 vCPUs (AMD EPYC)"}], "GGAs with dispersion forces": [{"method": "BEEF-vdW", "program": "VASP 6.6.1", "values": {"volume": 26.0, "a": 9.826, "c": 6.464}}, {"method": "optB86b-vdW", "program": "VASP 6.6.1", "values": {"volume": 24.64, "a": 9.668, "c": 6.327}}, {"method": "optB88-vdW", "program": "VASP 6.6.1", "values": {"volume": 24.99, "a": 9.71, "c": 6.361}}, {"method": "PBE+D3", "program": "our DFT code", "values": {"volume": 24.46, "a": 9.644, "c": 6.311}, "vCPU_hours": 0.2, "longest_run": "Our DFT code, PBE+D3 relaxation (24 atoms, 16 k-points, 6 steps): 32 s on 4 vCPUs (AMD EPYC)"}, {"method": "rev-vdW-DF2", "program": "VASP 6.6.1", "values": {"volume": 24.74, "a": 9.681, "c": 6.335}}, {"method": "revPBE+D3", "program": "our DFT code", "values": {"volume": 24.26, "a": 9.613, "c": 6.301}, "vCPU_hours": 0.18, "longest_run": "Our DFT code, revPBE+D3 relaxation (24 atoms, 16 k-points, 6 steps): 25 s on 4 vCPUs (AMD EPYC)"}, {"method": "rVV10", "program": "VASP 6.6.1", "values": {"volume": 25.31, "a": 9.753, "c": 6.386}}, {"method": "vdW-DF-cx", "program": "VASP 6.6.1", "values": {"volume": 24.35, "a": 9.635, "c": 6.294}}, {"method": "vdW-DF2", "program": "VASP 6.6.1", "values": {"volume": 26.85, "a": 9.934, "c": 6.531}}, {"method": "vdW-DF3-opt2", "program": "VASP 6.6.1", "values": {"volume": 24.53, "a": 9.656, "c": 6.313}}], "meta-GGAs": [{"method": "LAK", "program": "VASP 6.6.1", "values": {"volume": 25.63, "a": 9.778, "c": 6.433}}, {"method": "MS2", "program": "VASP 6.6.1", "values": {"volume": 24.97, "a": 9.698, "c": 6.373}}, {"method": "r²SCAN", "program": "our DFT code", "values": {"volume": 24.97, "a": 9.702, "c": 6.367}, "vCPU_hours": 0.28, "longest_run": "Our DFT code, r²SCAN single point with band energies (24 atoms, 16 k-points, bands at 13 k-points): 46 s on 4 vCPUs (AMD EPYC)"}, {"method": "r²SCAN", "program": "VASP 6.6.1", "values": {"volume": 25.02, "a": 9.709, "c": 6.372}}, {"method": "r²SCAN", "program": "ABINIT 10.8.3", "values": {"volume": 24.98, "a": 9.703, "c": 6.368}}, {"method": "r²SCAN+D3", "program": "our DFT code", "values": {"volume": 24.51, "a": 9.644, "c": 6.325}, "vCPU_hours": 0.22, "longest_run": "Our DFT code, r²SCAN+D3 single point (24 atoms, 72 k-points): 37 s on 4 vCPUs (AMD EPYC)"}, {"method": "r²SCAN+D4", "program": "our DFT code", "values": {"volume": 24.64, "a": 9.66, "c": 6.339}, "vCPU_hours": 0.21, "longest_run": "Our DFT code, r²SCAN+D4 single point (24 atoms, 16 k-points, spin-polarised): 34 s on 4 vCPUs (AMD EPYC)"}, {"method": "r²SCAN+rVV10", "program": "our DFT code", "values": {"volume": 24.53, "a": 9.649, "c": 6.325}, "vCPU_hours": 0.36, "longest_run": "Our DFT code, r²SCAN+rVV10 single point (24 atoms, 16 k-points, spin-polarised): 34 s on 4 vCPUs (AMD EPYC)"}, {"method": "SCAN", "program": "VASP 6.6.1", "values": {"volume": 24.63, "a": 9.659, "c": 6.335}}], "hybrid functionals": [{"method": "B3LYP", "program": "our DFT code", "values": {"volume": 26.24, "a": 9.852, "c": 6.489}, "vCPU_hours": 2.9, "longest_run": "Our DFT code, B3LYP single point (24 atoms, 16 k-points): 4.0 min on 32 vCPUs (Intel Xeon)"}, {"method": "HSE06", "program": "our DFT code", "values": {"volume": 25.11, "a": 9.721, "c": 6.377}, "vCPU_hours": 1.1, "longest_run": "Our DFT code, HSE06 relaxation (24 atoms, 8 k-points, 5 steps): 52 s on 16 vCPUs (AMD EPYC)"}, {"method": "HSE06", "program": "VASP 6.6.1", "values": {"volume": 25.13, "a": 9.73, "c": 6.371}}, {"method": "HSE06+D3", "program": "our DFT code", "values": {"volume": 23.88, "a": 9.566, "c": 6.262}, "vCPU_hours": 0.92, "longest_run": "Our DFT code, HSE06+D3 relaxation (24 atoms, 8 k-points, 6 steps): 57 s on 16 vCPUs (AMD EPYC)"}, {"method": "HSEsol", "program": "our DFT code", "values": {"volume": 24.19, "a": 9.613, "c": 6.283}, "vCPU_hours": 2.2, "longest_run": "Our DFT code, HSEsol relaxation (24 atoms, 8 k-points, 6 steps): 5.5 min on 16 vCPUs (AMD EPYC)"}, {"method": "PBE0", "program": "our DFT code", "values": {"volume": 25.05, "a": 9.712, "c": 6.373}, "vCPU_hours": 1.7, "longest_run": "Our DFT code, PBE0 single point (24 atoms, 16 k-points): 2.1 min on 32 vCPUs (Intel Xeon)"}, {"method": "r²SCAN0", "program": "our DFT code", "values": {"volume": 24.78, "a": 9.676, "c": 6.353}, "vCPU_hours": 1.1, "longest_run": "Our DFT code, r²SCAN0 relaxation (24 atoms, 8 k-points, 5 steps): 2.6 min on 16 vCPUs (Intel Xeon)"}, {"method": "r²SCANh", "program": "our DFT code", "values": {"volume": 24.89, "a": 9.688, "c": 6.365}, "vCPU_hours": 0.65, "longest_run": "Our DFT code, r²SCANh relaxation (24 atoms, 8 k-points, 4 steps): 46 s on 16 vCPUs (AMD EPYC)"}]}, "without_a_value": [{"methods": ["revTPSS in VASP"], "why": "Our set-up doesn't run it."}, {"methods": ["r²SCAN-L in VASP"], "why": "Our set-up doesn't run it."}, {"methods": ["OFR2 in VASP"], "why": "Our set-up doesn't run it."}]}